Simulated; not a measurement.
{"material": "Hf(0001) on Ca-ended CaSnO₃(010) (orthorhombic perovskite structure)", "family": "metal films on ceramics with which they would react", "design": {"metal": "Hf(0001)", "substrate": "CaSnO3(010):Ca"}, "interface": "Hf(0001) on Ca-ended CaSnO₃(010) (orthorhombic perovskite structure)", "metal_structure": "hcp", "model": "A clean film on a clean face, at 0 K. It is strained to a common cell with at least six of its atoms to a layer, and never to a smaller one or a multiple of that, even where the two lattices match, so it usually meets the face at many different sites. The work of adhesion is the work to part them, or twice the metal's surface energy if that is less. The contact angle follows from it by the Young–Dupré equation.", "method": "r²SCAN+rVV10 with PAW at 450 eV, in the DFT code. The learned potential PET-MAD searched for the face's reconstruction and the film's placing, and DFT relaxed the lowest that it found, with the ceramic's lower half held and the film's outer layers rigid. There is no dipole correction. Each material's crystal and surface energy, and an insulator's band edges, were calculated once beforehand, and aren't among this design's timed runs.", "check_against_measurements": {"summary": "This method failed its check. On 45 pairs that would react, changes in the work of adhesion were 1.3 J/m² from those of liquid drops, mostly read at second hand, where 0.45 was allowed and predicting none gives 0.94. Under half of the large changes had the right sign. The drops' works were divided by 0.78, for temperature. A real drop lies on the products of its reaction, while this film lies on the unreacted crystal. The angle was not scored, and the height and any barrier are unchecked.", "properties": {}}, "warnings": ["This face's ending names its highest atoms, or an ionic crystal's highest cation, which needn't make up its whole outer plane.", "A barrier below about 1 eV may be no barrier at all, since r²SCAN's Fermi level stops near its own conduction edge, which lies up to 0.8 eV below HSE06's."], "caution": "Some of these results are doubtful; see the notes after them.", "work_of_adhesion_J_per_m2": 1.75, "work_to_part_J_per_m2": 1.75, "work_to_part_before_sides_relax_J_per_m2": 2.89, "work_to_part_by_PET_MAD_J_per_m2": 1.73, "given_back_as_sides_relax_J_per_m2": {"film": 0.73, "ceramic": 0.41}, "contact_angle_degrees": 101, "metal_surface_energy_J_per_m2": 2.17, "ceramic_surface_energy_mean_of_both_faces_J_per_m2": 1.57, "first_layer_above_highest_ceramic_atom_angstrom": 2.34, "first_layer_to_nearest_ceramic_atom": {"Hf–Ca": {"least_angstrom": 3.1, "mean_angstrom": 3.25, "film_atoms": 10, "film_atoms_near_the_least": 8, "near_means_within_angstrom": 0.35}, "Hf–O": {"least_angstrom": 2.05, "mean_angstrom": 2.84, "film_atoms": 10, "film_atoms_near_the_least": 6, "near_means_within_angstrom": 0.35}, "Hf–Sn": {"least_angstrom": 4.11, "mean_angstrom": 4.64, "film_atoms": 10, "film_atoms_near_the_least": 6, "near_means_within_angstrom": 0.35}}, "in_the_top_angstrom_of_a_cell_of_the_bare_face": "2 O and 2 Ca", "area_angstrom2": 93.5, "film_principal_strains": [0.0354, 0.0276], "angle_as_laid_between_film_shortest_in_plane_bond_and_face_shortest_repeat_degrees": 0.0, "k_mesh": [5, 2, 1], "electron_barrier_with_HSE06_edges_eV": -0.2, "ceramic_HSE06_gap_on_its_mesh_eV": 4.28, "barrier_range_over_the_middle_atoms_eV": 0.86, "barrier_definition": "The bulk's HSE06 conduction edge, lined up on the electrostatic potential at the slab's middle atoms, less the slab's r²SCAN+rVV10 Fermi level. The range is the span of those atoms' line-ups. That span is between single sites of a thin, relaxed slab, and isn't the mean's error. In 173 test designs the innermost atoms alone moved the mean by at most about 0.25 eV.", "bulk_HSE06_and_r2SCAN_edges_seconds_on_16_CPUs": 194, "crystals": ["CaSnO₃ is indexed in Pnma, with a = 5.670 Å, b = 7.870 Å, c = 5.498 Å, as DFT relaxed it. It started from the Crystallography Open Database's entry 9015404, which PET-MAD relaxed first."], "structure_relaxed_by_PET_MAD": {"cell_angstrom": [[0.0, 5.67, 0.0], [-16.493, 0.0, 0.0], [0.0, 0.0, 35.369]], "elements": ["Ca", "Ca", "Ca", "Ca", "Ca", "Ca", "O", "O", "O", "O", "O", "O", "O", "O", "O", "O", "O", "O", "Sn", "Sn", "Sn", "Sn", "Sn", "Sn", "O", "O", "O", "O", "O", "O", "Ca", "Ca", "Ca", "Ca", "Ca", "Ca", "O", "O", "O", "O", "O", "O", "O", "O", "O", "O", "O", "O", "Sn", "Sn", "Sn", "Sn", "Sn", "Sn", "O", "O", "O", "O", "O", "O", "Ca", "Ca", "Ca", "Ca", "Ca", "Ca", "O", "O", "O", "O", "O", "O", "O", "O", "O", "O", "O", "O", "Sn", "Sn", "Sn", "Sn", "Sn", "Sn", "O", "O", "O", "O", "O", "O", "Ca", "Ca", "Ca", "Ca", "Ca", "Ca", "O", "O", "O", "O", "O", "O", "O", "O", "O", "O", "O", "O", "Sn", "Sn", "Sn", "Sn", "Sn", "Sn", "O", "O", "O", "O", "O", "O", "Hf", "Hf", "Hf", "Hf", "Hf", "Hf", "Hf", "Hf", "Hf", "Hf", "Hf", "Hf", "Hf", "Hf", "Hf", "Hf", "Hf", "Hf", "Hf", "Hf", "Hf", "Hf", "Hf", "Hf", "Hf", "Hf", "Hf", "Hf", "Hf", "Hf", "Hf", "Hf", "Hf", "Hf", "Hf", "Hf", "Hf", "Hf", "Hf", "Hf"], "positions_angstrom": [[-8.134, 5.4, 19.619], [-2.988, 5.379, 19.491], [-13.803, 5.418, 19.59], [-10.94, 2.584, 19.589], [-5.264, 2.546, 19.49], [-0.116, 2.566, 19.618], [-7.485, 3.048, 19.819], [-2.676, 2.991, 19.863], [-13.208, 3.066, 19.86], [-5.571, 0.158, 19.86], [-0.768, 0.212, 19.821], [-11.531, 0.23, 19.861], [-9.341, 1.235, 18.336], [-3.835, 1.178, 18.027], [-14.948, 1.252, 18.346], [-9.792, 4.088, 18.345], [-4.413, 4.013, 18.026], [-15.4, 4.071, 18.336], [-8.215, 2.865, 17.792], [-2.76, 2.861, 17.654], [-13.772, 2.864, 17.818], [-10.97, 5.7, 17.818], [-5.49, 5.697, 17.654], [-16.527, 5.701, 17.793], [-7.214, 4.649, 17.444], [-1.733, 4.608, 17.44], [-12.693, 4.604, 17.469], [-6.514, 1.774, 17.441], [-1.034, 1.815, 17.445], [-12.048, 1.77, 17.471], [-8.218, 0.281, 15.677], [-2.709, 0.28, 15.661], [-13.678, 0.281, 15.725], [-5.539, 3.117, 15.663], [-0.03, 3.118, 15.68], [-11.063, 3.118, 15.727], [-8.784, 2.628, 15.837], [-3.282, 2.622, 15.723], [-14.278, 2.62, 15.844], [-10.463, 5.457, 15.844], [-4.966, 5.458, 15.723], [-15.957, 5.465, 15.837], [-6.611, 1.65, 14.254], [-1.098, 1.652, 14.254], [-12.098, 1.651, 14.277], [-7.148, 4.486, 14.254], [-1.634, 4.484, 14.254], [-12.64, 4.485, 14.278], [-11.013, -0.022, 13.775], [-5.515, -0.021, 13.735], [-16.5, -0.018, 13.77], [-8.24, 2.817, 13.77], [-2.732, 2.814, 13.734], [-13.727, 2.812, 13.774], [-9.943, 3.921, 13.453], [-4.435, 3.926, 13.412], [-15.429, 3.919, 13.456], [-9.308, 1.082, 13.457], [-3.81, 1.089, 13.413], [-14.795, 1.084, 13.454], [-8.324, 5.364, 11.799], [-2.827, 5.364, 11.799], [-13.822, 5.364, 11.799], [-10.917, 2.528, 11.799], [-5.42, 2.528, 11.799], [-16.415, 2.528, 11.799], [-7.674, 3.053, 11.799], [-2.176, 3.053, 11.799], [-13.171, 3.053, 11.799], [-6.07, 0.218, 11.799], [-0.573, 0.218, 11.799], [-11.568, 0.218, 11.799], [-9.342, 1.143, 10.271], [-3.844, 1.143, 10.271], [-14.84, 1.143, 10.271], [-9.901, 3.978, 10.271], [-4.403, 3.978, 10.271], [-15.398, 3.978, 10.271], [-8.247, 2.826, 9.84], [-2.749, 2.826, 9.84], [-13.744, 2.826, 9.84], [-10.996, 5.661, 9.84], [-5.498, 5.661, 9.84], [-0.001, 5.661, 9.84], [-7.147, 4.507, 9.361], [-1.65, 4.507, 9.361], [-12.645, 4.507, 9.361], [-6.598, 1.672, 9.36], [-1.101, 1.672, 9.36], [-12.096, 1.672, 9.36], [-8.132, 0.289, 7.794], [-2.634, 0.289, 7.794], [-13.629, 0.289, 7.794], [-5.614, 3.124, 7.794], [-0.117, 3.124, 7.794], [-11.112, 3.124, 7.794], [-8.832, 2.62, 7.878], [-3.335, 2.62, 7.878], [-14.33, 2.62, 7.878], [-10.412, 5.455, 7.878], [-4.914, 5.455, 7.878], [-15.909, 5.455, 7.878], [-6.672, 1.606, 6.255], [-1.174, 1.606, 6.255], [-12.169, 1.606, 6.255], [-7.075, 4.441, 6.255], [-1.578, 4.441, 6.255], [-12.573, 4.441, 6.255], [-10.898, 0.029, 5.933], [-5.401, 0.029, 5.933], [-16.396, 0.029, 5.933], [-8.346, 2.864, 5.933], [-2.848, 2.864, 5.933], [-13.843, 2.864, 5.933], [-9.98, 3.944, 5.5], [-4.482, 3.944, 5.5], [-15.477, 3.944, 5.5], [-9.265, 1.109, 5.5], [-3.767, 1.109, 5.5], [-14.762, 1.109, 5.5], [-0.837, 5.696, 21.856], [0.207, 8.516, 22.765], [-5.506, 5.769, 21.923], [-2.732, 8.601, 21.924], [-8.444, 5.676, 22.767], [-7.405, 8.528, 21.855], [-11.466, 5.778, 21.899], [-10.199, 8.594, 22.828], [-14.536, 5.758, 22.827], [-13.271, 8.616, 21.896], [-3.284, 6.614, 24.471], [-1.75, 9.493, 24.801], [-6.485, 6.658, 24.8], [-4.955, 9.449, 24.461], [-9.921, 6.575, 25.005], [-8.134, 9.378, 24.899], [-12.931, 6.978, 24.848], [-11.797, 9.814, 24.847], [-0.104, 6.544, 24.898], [-14.805, 9.41, 25.006], [-1.643, 5.75, 27.355], [0.006, 8.585, 27.355], [-4.942, 5.75, 27.355], [-3.292, 8.585, 27.355], [-8.24, 5.75, 27.355], [-6.591, 8.585, 27.355], [-11.539, 5.75, 27.355], [-9.889, 8.585, 27.355], [-14.837, 5.75, 27.355], [-13.188, 8.585, 27.355], [-3.292, 6.695, 29.869], [-1.643, 9.53, 29.869], [-6.591, 6.695, 29.869], [-4.942, 9.53, 29.869], [-9.889, 6.695, 29.869], [-8.24, 9.53, 29.869], [-13.188, 6.695, 29.869], [-11.539, 9.53, 29.869], [0.006, 6.695, 29.869], [-14.837, 9.53, 29.869]]}, "structure_relaxed_by_DFT": {"cell_angstrom": [[0.0, 5.67, 0.0], [-16.493, 0.0, 0.0], [0.0, 0.0, 35.369]], "elements": ["Ca", "Ca", "Ca", "Ca", "Ca", "Ca", "O", "O", "O", "O", "O", "O", "O", "O", "O", "O", "O", "O", "Sn", "Sn", "Sn", "Sn", "Sn", "Sn", "O", "O", "O", "O", "O", "O", "Ca", "Ca", "Ca", "Ca", "Ca", "Ca", "O", "O", "O", "O", "O", "O", "O", "O", "O", "O", "O", "O", "Sn", "Sn", "Sn", "Sn", "Sn", "Sn", "O", "O", "O", "O", "O", "O", "Ca", "Ca", "Ca", "Ca", "Ca", "Ca", "O", "O", "O", "O", "O", "O", "O", "O", "O", "O", "O", "O", "Sn", "Sn", "Sn", "Sn", "Sn", "Sn", "O", "O", "O", "O", "O", "O", "Ca", "Ca", "Ca", "Ca", "Ca", "Ca", "O", "O", "O", "O", "O", "O", "O", "O", "O", "O", "O", "O", "Sn", "Sn", "Sn", "Sn", "Sn", "Sn", "O", "O", "O", "O", "O", "O", "Hf", "Hf", "Hf", "Hf", "Hf", "Hf", "Hf", "Hf", "Hf", "Hf", "Hf", "Hf", "Hf", "Hf", "Hf", "Hf", "Hf", "Hf", "Hf", "Hf", "Hf", "Hf", "Hf", "Hf", "Hf", "Hf", "Hf", "Hf", "Hf", "Hf", "Hf", "Hf", "Hf", "Hf", "Hf", "Hf", "Hf", "Hf", "Hf", "Hf"], "positions_angstrom": [[-8.12, 5.397, 19.546], [-3.022, 5.352, 19.456], [-13.831, 5.386, 19.574], [-10.908, 2.55, 19.573], [-5.225, 2.516, 19.459], [-0.13, 2.565, 19.55], [-7.452, 3.048, 19.74], [-2.707, 2.984, 19.796], [-13.194, 3.048, 19.832], [-5.542, 0.15, 19.793], [-0.799, 0.222, 19.745], [-11.545, 0.212, 19.832], [-9.33, 1.21, 18.248], [-3.804, 1.14, 17.948], [-14.934, 1.221, 18.271], [-9.807, 4.054, 18.268], [-4.444, 3.974, 17.948], [-15.41, 4.047, 18.252], [-8.203, 2.858, 17.764], [-2.76, 2.852, 17.625], [-13.762, 2.851, 17.805], [-10.979, 5.685, 17.804], [-5.488, 5.687, 17.624], [-16.537, 5.695, 17.766], [-7.206, 4.637, 17.363], [-1.731, 4.59, 17.374], [-12.689, 4.586, 17.423], [-6.516, 1.754, 17.37], [-1.042, 1.803, 17.364], [-12.053, 1.751, 17.423], [-8.22, 0.306, 15.683], [-2.693, 0.307, 15.67], [-13.67, 0.301, 15.747], [-5.553, 3.141, 15.67], [-0.027, 3.141, 15.684], [-11.071, 3.136, 15.747], [-8.788, 2.634, 15.795], [-3.305, 2.622, 15.688], [-14.278, 2.622, 15.81], [-10.463, 5.456, 15.809], [-4.941, 5.456, 15.687], [-15.954, 5.469, 15.797], [-6.598, 1.674, 14.222], [-1.089, 1.678, 14.224], [-12.085, 1.676, 14.251], [-7.158, 4.512, 14.223], [-1.65, 4.51, 14.222], [-12.656, 4.512, 14.251], [-11.009, -0.013, 13.781], [-5.509, -0.008, 13.735], [-16.494, -0.006, 13.772], [-8.246, 2.829, 13.772], [-2.738, 2.827, 13.735], [-13.731, 2.823, 13.781], [-9.938, 3.938, 13.406], [-4.43, 3.946, 13.361], [-15.43, 3.932, 13.417], [-9.31, 1.097, 13.416], [-3.817, 1.111, 13.361], [-14.803, 1.102, 13.407], [-8.324, 5.364, 11.799], [-2.827, 5.364, 11.799], [-13.822, 5.364, 11.799], [-10.917, 2.528, 11.799], [-5.42, 2.528, 11.799], [-16.415, 2.528, 11.799], [-7.674, 3.053, 11.799], [-2.176, 3.053, 11.799], [-13.171, 3.053, 11.799], [-6.07, 0.218, 11.799], [-0.573, 0.218, 11.799], [-11.568, 0.218, 11.799], [-9.342, 1.143, 10.271], [-3.844, 1.143, 10.271], [-14.84, 1.143, 10.271], [-9.901, 3.978, 10.271], [-4.403, 3.978, 10.271], [-15.398, 3.978, 10.271], [-8.247, 2.826, 9.84], [-2.749, 2.826, 9.84], [-13.744, 2.826, 9.84], [-10.996, 5.661, 9.84], [-5.498, 5.661, 9.84], [-0.001, 5.661, 9.84], [-7.147, 4.507, 9.361], [-1.65, 4.507, 9.361], [-12.645, 4.507, 9.361], [-6.598, 1.672, 9.36], [-1.101, 1.672, 9.36], [-12.096, 1.672, 9.36], [-8.132, 0.289, 7.794], [-2.634, 0.289, 7.794], [-13.629, 0.289, 7.794], [-5.614, 3.124, 7.794], [-0.117, 3.124, 7.794], [-11.112, 3.124, 7.794], [-8.832, 2.62, 7.878], [-3.335, 2.62, 7.878], [-14.33, 2.62, 7.878], [-10.412, 5.455, 7.878], [-4.914, 5.455, 7.878], [-15.909, 5.455, 7.878], [-6.672, 1.606, 6.255], [-1.174, 1.606, 6.255], [-12.169, 1.606, 6.255], [-7.075, 4.441, 6.255], [-1.578, 4.441, 6.255], [-12.573, 4.441, 6.255], [-10.898, 0.029, 5.933], [-5.401, 0.029, 5.933], [-16.396, 0.029, 5.933], [-8.346, 2.864, 5.933], [-2.848, 2.864, 5.933], [-13.843, 2.864, 5.933], [-9.98, 3.944, 5.5], [-4.482, 3.944, 5.5], [-15.477, 3.944, 5.5], [-9.265, 1.109, 5.5], [-3.767, 1.109, 5.5], [-14.762, 1.109, 5.5], [-0.922, 5.723, 21.794], [0.231, 8.524, 22.613], [-5.588, 5.71, 21.871], [-2.665, 8.588, 21.876], [-8.476, 5.684, 22.611], [-7.33, 8.556, 21.787], [-11.52, 5.737, 21.878], [-10.107, 8.547, 22.698], [-14.63, 5.712, 22.698], [-13.216, 8.575, 21.88], [-3.261, 6.506, 24.178], [-1.7, 9.5, 24.64], [-6.535, 6.665, 24.634], [-4.971, 9.351, 24.22], [-9.973, 6.539, 24.821], [-8.076, 9.369, 24.729], [-13.011, 6.842, 24.734], [-11.718, 9.677, 24.736], [-0.16, 6.536, 24.733], [-14.755, 9.374, 24.82], [-1.643, 5.73, 27.178], [0.006, 8.565, 27.178], [-4.942, 5.73, 27.178], [-3.293, 8.565, 27.178], [-8.24, 5.73, 27.178], [-6.591, 8.565, 27.178], [-11.539, 5.73, 27.178], [-9.89, 8.565, 27.178], [-14.838, 5.73, 27.178], [-13.188, 8.565, 27.178], [-3.293, 6.675, 29.691], [-1.643, 9.51, 29.691], [-6.591, 6.675, 29.691], [-4.942, 9.51, 29.691], [-9.89, 6.675, 29.691], [-8.24, 9.51, 29.691], [-13.188, 6.675, 29.691], [-11.539, 9.51, 29.691], [0.006, 6.675, 29.691], [-14.838, 9.51, 29.691]]}, "notes_on_the_results": {"known_limit": "The work to part is the strained film's, while the metal's surface energy is the unstrained one. The contact angle, the cap on the work of adhesion and any interface energy therefore mix the two, and may be biased where the strain changes the film's area by over 5%, as it does in this cell. The size of that bias wasn't calculated. The size of a negative barrier is unsure. Such a value says only that this method finds no barrier, with r²SCAN+rVV10's Fermi level above even HSE06's bulk conduction edge. Electrons can then enter the ceramic and bend its bands over 1 to 3 nm, so the value depends on the depth at which it's read, which here is the middle of a thin slab. On TiO₂ and titanates, and less so on NaTaO₃ and WO₃, a negative value may come more from the line-up than from bending, as it depends on which atoms place the edge. Which atoms place the edge correctly wasn't established.", "warnings": ["By PET-MAD's energies of known phases, these two would react, by 0.97 eV an atom. This is their contact before any new phase has grown."]}, "run_times": ["search of a film's placings with PET-MAD (160 atoms): 240 s on 16 vCPUs (Intel Xeon).", "r²SCAN+rVV10 relaxation of a slab, 5 runs (40 to 160 atoms): 133 to 1,871 s each on 16 vCPUs (Intel Xeon).", "r²SCAN+rVV10 levels of a slab (160 atoms): 402 s on 16 vCPUs (Intel Xeon)."]}